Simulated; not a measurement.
{"formula": "Sr3Sn2VO9", "space_group": "C2/m", "property": "dielectric response", "method": {"name": "r²SCAN+U (U = 1 eV on V) finite displacements for the vibrations and the Born charges, by forces and Berry phases, and HSE06 perturbation theory for the electronic permittivity, at 0 K, in its magnetic order and averaged over that order's domains", "program": "dft", "known_error": "In our tests of this method on magnetic insulators in which HSE06 gave a value, most of them with a U, the electronic permittivity was typically 5% from the measured one (12 crystals, whose mean errors reached 10%), and the static one typically 7% (15, many measured at room temperature, whose mean errors reached 21%)."}, "notes": ["Perturbation theory here doesn't take r²SCAN with spin, so the electronic permittivity is HSE06's, on the same structure.", "The indices and the reflectance, at normal incidence, hold well below the gap and above the vibrations, and the polarisability is by Clausius and Mossotti's relation. A single permittivity is a mean over directions, and the single index and the reflectance follow from the mean electronic permittivity. The principal indices are listed lowest first, and the birefringence is their spread.", "Tensors have x along a and y in the plane of a and b, and a Born tensor is that of the atom at its site's listed position, with a row for each direction of the field. An element's sites are numbered in the structure's order.", "The listed frequencies are harmonic, at Γ and transverse, with each degenerate set given once, and a negative one is imaginary. Stability away from Γ wasn't calculated.", "The values leave out spin–orbit coupling.", "The remaining notes are on the crystal's structure and ground state.", "r²SCAN+U can choose the wrong magnetic order, or give one to a crystal that really has none.", "A U can give moments to a compound with one d electron that really has none, as it does the metal SrVO₃, and VO₂, whose ions really pair.", "With a U, an order of the d orbitals can distort a crystal far more than it really does."], "caution": "Some of these results are doubtful; see the notes after them.", "structure": {"cell": {"a": 9.739, "b": 5.679, "c": 6.921, "beta": 91.02}, "sites": [["Sr", "2a", 0, 0, 0], ["Sr", "4i", 0.3349, 0, 0.3351], ["Sn", "4i", 0.3307, 0, 0.827], ["V", "2c", 0, 0, 0.5], ["O", "2b", 0, 0.5, 0], ["O", "4e", 0.25, 0.25, 0], ["O", "4i", 0.145, 0, 0.6765], ["O", "8j", 0.095, 0.2465, 0.3491]], "relaxed_in": "r²SCAN+U (U = 1 eV on V)", "starting_structure": "a calculated one from the Alexandria database"}, "values": {"static_permittivity": null, "electronic_permittivity": 4.18, "ionic_permittivity": null, "refractive_index": 2.04, "principal_refractive_indices": [2.023, 2.024, 2.084], "birefringence": 0.061, "reflectance_below_the_gap": 0.118, "electronic_polarisability_Å3_per_formula_unit": 23.5, "static_permittivity_tensor": null, "electronic_permittivity_tensor": [[4.26, 0, 0.12], [0, 4.1, 0], [0.12, 0, 4.18]], "born_charges_e": [{"site": "Sr1", "mean": 2.59, "tensor": [[2.39, 0, 0.09], [0, 2.44, 0], [-0.16, 0, 2.94]]}, {"site": "Sr2", "mean": 2.52, "tensor": [[2.62, 0, 0.01], [0, 2.58, 0], [0.08, 0, 2.38]]}, {"site": "Sn", "mean": 4.71, "tensor": [[4.73, 0, 0.06], [0, 4.56, 0], [0.24, 0, 4.83]]}, {"site": "V", "mean": 5.66, "tensor": [[6.26, 0, 0.8], [0, 5.33, 0], [0.5, 0, 5.4]]}, {"site": "O1", "mean": -2.34, "tensor": [[-2.65, 0, -0.62], [0, -1.88, 0], [-0.73, 0, -2.49]]}, {"site": "O2", "mean": -2.37, "tensor": [[-2.12, 0.27, 0.19], [0.31, -2.44, -0.47], [0.32, -0.68, -2.56]]}, {"site": "O3", "mean": -2.8, "tensor": [[-3.71, 0, -1.52], [0, -1.78, 0], [-1.38, 0, -2.92]]}, {"site": "O4", "mean": -2.5, "tensor": [[-2.26, -0.79, 0.56], [-0.77, -2.93, 0.92], [0.46, 0.8, -2.33]]}], "infrared_active_frequencies_cm-1": [-68, 32, 55, 80, 102, 103, 120, 126, 135, 210, 226, 227, 233, 257, 260, 300, 314, 322, 355, 372, 426, 533, 536, 644, 678, 680, 831], "permittivity_that_each_adds": null, "other_optical_frequencies_cm-1": [72, 101, 104, 112, 115, 132, 264, 270, 275, 354, 375, 414, 571, 589, 813], "highest_polar_longitudinal_frequency_cm-1": 835}, "ground_state": {"method": "r²SCAN+U", "program": "dft", "energy_above_hull_meV_per_atom": 50, "magnetic_order": "antiferromagnetic"}, "notes_on_the_results": {"notes": ["The static permittivity is too unsure to count as a result. A vibration at Γ is imaginary, at 68i cm⁻¹, so in r²SCAN+U the crystal would distort, unless zero-point motion or heat holds it. The ions' response holds only at a minimum. Moving the atoms along the vibration at 68i cm⁻¹ would lower the space group to C2. From the electrons and the real vibrations alone, the static permittivity would be 75.6 along b, and from 30.1 to 56.1 in the plane of a and c, with a mean of 54.0. That leaves out a polar vibration that came out imaginary or at zero, so a real crystal's value may be far higher for a field along that vibration's dipole.", "The lowest optical vibration's kinetic energy is 99% O, and the highest one's 97% O.", "By site, the lowest vibration's kinetic energy is 55% O2, 24% O1 and 11% O4.", "Where the gap without exact exchange is narrow or closed, as it is here, HSE06's electronic permittivity can be far off.", "The structure's symmetry forbids piezoelectricity.", "For comparison, the crystal was relaxed again and calculated wholly in PBEsol, with a U of 2.4 eV on V. Its volume there is 0.5% smaller. Its gap on the k-mesh is then 1.30 eV. That gives a mean electronic permittivity of 4.92 and no firm static one, with the lowest vibration at 101i cm⁻¹. That relaxation, and any run in PBEsol with phonons or Berry phases, count in this record's times, but not in its values.", "The remaining notes are on the crystal's structure and ground state.", "The crystal's relaxation began in space group P-3m1 with 15 atoms in the primitive cell, and didn't keep that symmetry."]}, "run_times": {"this_property": ["r²SCAN+U finite-difference Γ-point phonons with their ground state (30 atoms, 72 k-points, spin-polarised): 81 min on 16 vCPUs (Intel Xeon).", "r²SCAN+U single point with Berry-phase polarisation, 46 runs (30 atoms, 168 k-points, spin-polarised): 60 s to 8.7 min each on 16 vCPUs, summing to 2.1 h.", "HSE06 single point (30 atoms, 24 k-points, spin-polarised): 12 min on 16 vCPUs (Intel Xeon).", "HSE06 DFPT permittivity and Born charges with their ground state (30 atoms, 24 k-points, further k-points of its own for the field's response, spin-polarised): 18 min on 32 vCPUs (Intel Xeon).", "PBEsol+U single point, 3 runs (30 atoms, spin-polarised): from 6 s (24 k-points) to 54 s (112 k-points) on 16 vCPUs, summing to 69 s.", "PBEsol+U search for the lowest filling of the orbitals (30 atoms, 8 k-points, spin-polarised, light settings): 2.0 min on 4 vCPUs (Intel Xeon).", "PBEsol+U relaxation (30 atoms, 24 k-points, spin-polarised, 7 steps): 21 s on 16 vCPUs (Intel Xeon).", "PBEsol+U single point with band energies, 2 runs (30 atoms, 112 k-points, spin-polarised): 60 s (bands at 37 k-points) and 2.3 min (bands at 106 k-points) on 16 vCPUs (Intel Xeon).", "PBEsol+U DFPT Γ-point phonons, permittivity and Born charges with their ground state (30 atoms, 72 k-points, further k-points of its own for the field's response, spin-polarised): 9.5 min on 16 vCPUs (Intel Xeon).", "Together these used 71 vCPU-hours."]}}